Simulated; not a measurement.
{"formula": "Cs2NaLuF6", "space_group": "Fm-3m", "property": "elastic stiffness", "method": {"name": "r²SCAN, from the stresses under strains of about 1% with the atoms relaxed, at 0 K", "program": "dft", "known_error": "In our tests of r²SCAN on semiconductors and insulators without moments, the bulk modulus was typically 6% from the measured one (167 crystals), and the shear modulus 4%, mostly too high (57)."}, "notes": ["The constants are the independent ones, in Voigt's notation.", "The first three moduli are a polycrystal's, as Hill's means of Reuss's and Voigt's bounds, and they give the sound speeds and the Debye temperature. The hydrostatic bulk modulus is a single crystal's, in the limit of zero pressure. The minimum conductivity is Cahill's estimate of what vibrations alone would carry in the same solid fully disordered, at high temperature, and isn't the crystal's.", "An elastically stable crystal can still have unstable vibrations.", "The remaining notes are on the crystal's structure and ground state.", "r²SCAN puts Lu's filled 4f levels above fluorine's 2p band, so a fluoride's gap can be too narrow in r²SCAN. In our tests two Lu fluorides' gaps lay 1.2 to 1.3 eV under those with Y in place of Lu, against 0.2 to 0.3 in HSE06.", "The gap of a halide in r²SCAN is typically 25 to 35% too narrow, by our tests."], "values": {"bulk_modulus_GPa": 39.2, "shear_modulus_GPa": 21.5, "young_modulus_GPa": 54.5, "poisson_ratio": 0.27, "elastically_stable": true, "elastic_constants_GPa": {"C11": 65.7, "C12": 26.0, "C44": 22.6}, "density_g_per_cm3": 5.32, "hydrostatic_bulk_modulus_GPa": 39.2, "bulk_modulus_bounds_GPa": [39.2, 39.2], "shear_modulus_bounds_GPa": [21.5, 21.5], "universal_anisotropy_index": 0.0, "bulk_over_shear_modulus": 1.82, "young_moduli_along_x_y_z_GPa": [51.0, 51.0, 51.0], "linear_compressibilities_along_x_y_z_per_TPa": [8.5, 8.5, 8.5], "longitudinal_sound_speed_km_per_s": 3.57, "transverse_sound_speed_km_per_s": 2.01, "mean_sound_speed_km_per_s": 2.24, "debye_temperature_K": 254, "minimum_lattice_thermal_conductivity_W_per_m_K": 0.61}, "structure": {"cell": {"a": 8.966}, "sites": [["Cs", "8c", 0.25, 0.25, 0.25], ["Na", "4a", 0, 0, 0], ["Lu", "4b", 0.5, 0.5, 0.5], ["F", "24e", 0.2615, 0, 0]], "relaxed_in": "r²SCAN", "starting_structure": "a calculated one from the Alexandria database"}, "ground_state": {"method": "r²SCAN", "program": "dft", "energy_above_hull_meV_per_atom": 0, "magnetic_order": "none"}, "run_times": {"this_property": ["r²SCAN relaxation in a fixed cell for the elastic constants, 3 runs (10 atoms, 5×5×5 k-mesh, 3 steps): 8 to 26 s each on 4 vCPUs (Intel Xeon), summing to 51 s."]}}